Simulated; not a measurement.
{"title": "SiHCl* → SiCl* + H*, bridging the two atoms of one dimer (Ge and Ge) on Si(001)-2×1, with its top layer of Ge", "sort": "decomposition of an adsorbed fragment", "process": "epitaxy on Si from the vapour, or its doping, pretreatment or contamination", "equation": "SiHCl* → SiCl* + H*", "surface": "Si(001)-2×1, with its top layer of Ge: rows of dimers, eight to a cell. It is clean but for the reacting site. The site is the two atoms of one dimer (Ge and Ge), which the group bridges. In the equation, * marks a group on the surface.", "series": [{"series": "decomposition of an adsorbed fragment, as the reaction changes (crystal: Si; face: (001)-2×1; cover of the other sites: none; top layers: with its top layer of Ge; bridging the two atoms of one dimer (Ge and Ge))", "what_changes": "the reaction", "here": "SiHCl* → SiCl* + H*"}, {"series": "decomposition of an adsorbed fragment, as the top layers change (reaction: SiHCl* → SiCl* + H*; crystal: Si; face: (001)-2×1; cover of the other sites: none; site: the two atoms of one dimer, bridged)", "what_changes": "the top layers", "here": "with its top layer of Ge, bridging the two atoms of one dimer (Ge and Ge)"}, {"series": "decomposition of an adsorbed fragment, as the site changes (reaction: SiHCl* → SiCl* + H*; crystal: Si; face: (001)-2×1; cover of the other sites: none; top layers: with its top layer of Ge)", "what_changes": "the site", "here": "bridging the two atoms of one dimer (Ge and Ge)"}], "method": {"slab": "The slab has 7 atomic layers, and was built at the bulk's r²SCAN+rVV10 lattice constants. Its lowest two layers are held, as is the underside's ending of H. The top's reconstruction and cover were chosen, and weren't tested against others. For this record DFT relaxed all but the 64 held atoms of the slab's 147 (Ge₁₆Si₉₇H₃₃Cl), in a periodic cell of 15.37 by 15.37 Å at 90° (2.36 nm²) that is 25 Å high. Any DFT that went into making the slab beforehand, as for its lattice constants, was done in our DFT code, another plane-wave PAW code.", "dft": "Plane-wave PAW DFT in VASP 6.6.1, with a cutoff of 500 eV, the single k-point (0.25, 0.25), Gaussian smearing of 0.02 eV and a dipole correction. The PAW datasets are VASP's Cl_h, Ge_d, H_GW and Si, whose projectors are applied in real space on slabs. Structures were converged on r²SCAN+rVV10's own forces, to 0.03 eV/Å unless a doubt says otherwise, by our optimiser, in which a learned potential only chooses the next point. Each energy is then a single point from a fresh start, with its total moment held at a whole number. Where a closed shell on a slab had orbitals that polarise easily, or a narrow gap, a start with opposed moments was tried too, and a triplet if that won, if the gap was narrow or, in r²SCAN+rVV10, if one atom had filled and empty levels close together. A molecule with a small gap was tried at other total moments. Other methods began from r²SCAN+rVV10's moments, and on a slab kept an open shell's total. The lowest state is given, and that search can miss a lower one. The values in HSE06-D3(BJ), rev-vdW-DF2 and RPBE are such single points on r²SCAN+rVV10's structures, and not those methods' own minima or saddles. RPBE has no dispersion term, so can put a state that dispersion binds, as it does a large adsorbed molecule, far too high. Short launches in RPBE start each run, seed its spins, and print the charges of r²SCAN+rVV10's orbitals, which they then hold still. Their energies and forces, of which VASP can warn, aren't used.", "search": "Paths were searched with the potential PET-MAD (PET-MAD-S 1.6, learned from r²SCAN without spin), with D3(BJ) added. From 4 choices of reacting atoms it relaxed 101 poses with the bonds half made, tried to climb from 7 of them to saddles, and drove the bonds from 10 other starts, and found 10 paths, repeats included. One of the lowest paths was then tried in DFT. Each saddle has a negative curvature in DFT, and was followed down on both sides. A lower path, or another reaction altogether, may exist.", "zero_point_terms": "They are harmonic, from the vibrations of 9 atoms at and around the reacting bonds, with all the others held. Each is for r²SCAN+rVV10's own states, and needn't suit a method whose value is between others. DFT's are from central differences of 0.03 Å, which soften the turning of an X–H, so that a free H₂'s or HF's reads up to about 200i cm⁻¹. "}, "known_errors": ["This sort of step missed our check against measurements. Against a barrier that we estimated from the measured lifetime of SiH₃ on Si(001) and an assumed prefactor, with zero-point terms added and the lowest of our mechanisms, r²SCAN+rVV10 was 0.34 eV too low (36% of its size). On the same structures the error was 0.34 eV (37%) in HSE06-D3(BJ), 0.53 eV (56%) in rev-vdW-DF2, 0.40 eV (43%) in RPBE. These checks, and any counts of repeated searches, are from calculations in our DFT code, another code. On our DFT code's structures for 81 cases, VASP's barriers and energies differed from that code's by a mean 0.016 eV in r²SCAN+rVV10 (1.4% of their mean size), by 0.009 eV or less in HSE06-D3(BJ) and RPBE (under 1%), and by 0.031 eV in rev-vdW-DF2 (3%). In the 38 quickest of 64 cases that were repeated whole, r²SCAN+rVV10's values differed by a median 0.013 eV (1%). But three of those searches ended with another path or site, and had values up to fourfold, or 1.5 eV, apart.", "In 94 random steps of this kind, a second search with two to four times the tries found a path more than 0.1 eV lower, or one with no barrier, in 6, where barriers averaged 1.0 eV. Six slower ones hadn't ended, and neither search can find a mechanism that wasn't among its routes.", "In our DFT code, a finer k-mesh moved barriers and reaction energies by under 0.01 eV on average (under 1%), and by 0.17 eV at most.", "Energies are electronic ones, extrapolated to no smearing, with no zero-point, thermal or entropy terms and no spin–orbit coupling. They hold for this slab and coverage, and the slab's size wasn't varied for this case."], "reacting_bonds": {"site_and_mechanism": "the group's H moves to a surface Ge atom that is two bonds from its site", "bonds_to_form": ["H147–Ge7"], "bonds_to_break": ["Si145–H147"]}, "outcome": "One saddle was found on the path.", "values": [{"quantity": "barrier", "definition": "The energy of the saddle less that of the surface before the step.", "eV": {"r²SCAN+rVV10": 1.15, "HSE06-D3(BJ)": 1.25, "rev-vdW-DF2": 0.97, "RPBE": 1.04}, "agreement": "The slab's 3 methods with dispersion span 0.28 eV, or 24% of r²SCAN+rVV10's value.", "zero_point_term_to_add_eV": {"r²SCAN+rVV10": -0.1}}, {"quantity": "reverse barrier", "definition": "The energy of the saddle less that of the path's end.", "eV": {"r²SCAN+rVV10": 0.86, "HSE06-D3(BJ)": 0.89, "rev-vdW-DF2": 0.77, "RPBE": 0.7}, "agreement": "The slab's 3 methods with dispersion span 0.12 eV, or 14% of r²SCAN+rVV10's value.", "zero_point_term_to_add_eV": {"r²SCAN+rVV10": -0.09}}, {"quantity": "reaction energy", "definition": "The energy of the path's end less that of the surface before the step. It's negative where the step releases energy. The product is the minimum in which this path ends, and may not be the lowest.", "eV": {"r²SCAN+rVV10": 0.29, "HSE06-D3(BJ)": 0.36, "rev-vdW-DF2": 0.2, "RPBE": 0.34}, "agreement": "The slab's 3 methods with dispersion agree on the sign, and span 0.16 eV, or 55% of r²SCAN+rVV10's value. RPBE, without dispersion, has the same sign as r²SCAN+rVV10.", "zero_point_term_to_add_eV": {"r²SCAN+rVV10": -0.02}}], "rate_constants": {"about": "log₁₀ of rates in s⁻¹ over one saddle at one site, by harmonic transition-state theory. Each takes its method's energies, and r²SCAN+rVV10's quantum vibrations of the atoms that the zero-point terms cover, with those under 50 cm⁻¹ raised to that. The spread is that of the methods with dispersion. It isn't the whole error, since tunnelling, other paths, anharmonic motion and the other atoms' entropy are left out. None is given where a barrier is too low for the theory, or from a molecule that the method binds by under 3kT. They haven't been checked against measurements, and aren't rates of growth or etching.", "tables": [{"of": "From the surface before the step over the saddle.", "rates": [{"celsius": 400, "log10_per_second": {"r²SCAN+rVV10": 5.0, "HSE06-D3(BJ)": 4.2, "rev-vdW-DF2": 6.3, "RPBE": 5.8}, "spread_in_decades": 2.1}, {"celsius": 600, "log10_per_second": {"r²SCAN+rVV10": 6.9, "HSE06-D3(BJ)": 6.3, "rev-vdW-DF2": 7.9, "RPBE": 7.5}, "spread_in_decades": 1.6}, {"celsius": 800, "log10_per_second": {"r²SCAN+rVV10": 8.0, "HSE06-D3(BJ)": 7.6, "rev-vdW-DF2": 8.9, "RPBE": 8.6}, "spread_in_decades": 1.3}, {"celsius": 1000, "log10_per_second": {"r²SCAN+rVV10": 8.8, "HSE06-D3(BJ)": 8.4, "rev-vdW-DF2": 9.5, "RPBE": 9.3}, "spread_in_decades": 1.1}]}, {"of": "Backwards from the path's end over the saddle.", "rates": [{"celsius": 400, "log10_per_second": {"r²SCAN+rVV10": 7.3, "HSE06-D3(BJ)": 7.1, "rev-vdW-DF2": 8.0, "RPBE": 8.5}, "spread_in_decades": 0.9}, {"celsius": 600, "log10_per_second": {"r²SCAN+rVV10": 8.7, "HSE06-D3(BJ)": 8.5, "rev-vdW-DF2": 9.2, "RPBE": 9.6}, "spread_in_decades": 0.7}, {"celsius": 800, "log10_per_second": {"r²SCAN+rVV10": 9.6, "HSE06-D3(BJ)": 9.4, "rev-vdW-DF2": 10.0, "RPBE": 10.3}, "spread_in_decades": 0.6}, {"celsius": 1000, "log10_per_second": {"r²SCAN+rVV10": 10.2, "HSE06-D3(BJ)": 10.1, "rev-vdW-DF2": 10.5, "RPBE": 10.8}, "spread_in_decades": 0.4}]}]}, "notes": ["A separate search over sites and conformers found no product of this equation alone that lies more than 0.05 eV below this path's.", "HSE06-D3(BJ)'s exact exchange is on VASP's coarser grid (PRECFOCK = Fast). "], "states": {"about": "All of these are r²SCAN+rVV10's, unless a key names another method. An atom's number is its place in the cell, and a bonded neighbour is any atom within about 1.3 times the sum of the covalent radii, which at a saddle can be a mere contact. Energies count from the surface before the step, with any arriving gas far away. An imaginary wavenumber is from DFT's curvature along a direction that the optimiser's model gave, so its size is roughly a lower limit. Stiff vibrations are the harmonic ones above 1300 cm⁻¹, of the atoms around the reacting bonds alone. A slab's gap and edges are those of the whole thin slab at its k-points, surface states and underside included, so they aren't the material's own. Those points omit Γ, so they can overstate even the slab's gap, and serve only to compare states. The dipole is the whole cell's, and is positive where its positive end is on top. Bader's charges are left out where their basins were doubtful, and on a slab with covalent bonds between like atoms, where their signs can mislead. Hirshfeld's are on another scale, and are usually several times smaller. ", "in_order": [{"state": "the surface before the step", "is": "a minimum", "energy_eV": 0.0, "lengths_Å": {"H147–Ge7": 3.98, "Si145–H147": 1.48}, "stiff_vibrations_per_cm": [2201], "bonded_neighbours_Å": {"Ge7": "Si19 2.37, Si23 2.37, Ge8 2.51", "Si145": "H147 1.48, Cl146 2.05, Ge12 2.32, Ge11 2.35", "H147": "Si145 1.48"}, "hirshfeld_charges_e": {"Ge7": 0.11, "Si145": 0.19, "H147": -0.06}, "gap_eV": {"r²SCAN+rVV10": 0.74, "HSE06-D3(BJ)": 1.07}, "band_edges_from_the_vacuum_eV": {"r²SCAN+rVV10": {"highest_filled": -5.19, "lowest_empty": -4.45}, "HSE06-D3(BJ)": {"highest_filled": -5.27, "lowest_empty": -4.2}}, "dipole_e_Å": -0.06}, {"state": "the path's start", "is": "a minimum", "energy_eV": 0.0, "lengths_Å": {"H147–Ge7": 4.02, "Si145–H147": 1.48}}, {"state": "the saddle", "is": "a saddle", "energy_eV": 1.15, "lengths_Å": {"H147–Ge7": 1.73, "Si145–H147": 2.06}, "angles_deg": {"Si145–H147–Ge7": 130}, "imaginary_wavenumber_per_cm": 699, "bonded_neighbours_Å": {"Ge7": "H147 1.73, Si23 2.39, Si19 2.45, Ge8 2.56", "Si145": "Cl146 2.08, Ge11 2.36, Ge12 2.46", "H147": "Ge7 1.73"}, "hirshfeld_charges_e": {"Ge7": 0.06, "Si145": 0.16, "H147": -0.07}, "gap_eV": {"r²SCAN+rVV10": 0.69, "HSE06-D3(BJ)": 0.96}, "dipole_e_Å": -0.17}, {"state": "the path's end", "is": "a minimum", "energy_eV": 0.29, "lengths_Å": {"H147–Ge7": 1.54, "Si145–H147": 4.23}, "stiff_vibrations_per_cm": [2040], "bonded_neighbours_Å": {"Ge7": "H147 1.54, Si23 2.38, Si19 2.38, Ge8 2.56", "Si145": "Cl146 2.09, Ge11 2.36, Ge12 2.40", "H147": "Ge7 1.54"}, "hirshfeld_charges_e": {"Ge7": 0.03, "Si145": 0.1, "H147": -0.07}, "gap_eV": {"r²SCAN+rVV10": 0.53, "HSE06-D3(BJ)": 0.73}, "dipole_e_Å": -0.18}]}, "structures": {"about": "Positions in Å of the reacting groups and the atoms that hold them, with the vacuum along +z. The slab is periodic in its plane, so two bonded atoms may be printed a cell apart. The minima and saddles are r²SCAN+rVV10's.", "the path's start": "Ge7 8.70 3.80 14.66; Ge8 11.09 3.84 15.43; Ge11 8.24 7.69 15.02; Ge12 11.02 7.69 14.93; Si19 7.77 1.81 13.79; Si23 7.76 5.77 13.73; Si145 9.70 7.62 16.85; Cl146 9.60 9.22 18.12; H147 9.63 6.35 17.62", "the saddle": "Ge7 8.61 4.00 14.97; Ge8 11.13 3.87 15.34; Ge11 8.18 7.66 14.84; Ge12 10.87 7.55 14.84; Si19 7.79 1.95 13.93; Si23 7.76 5.74 13.57; Si145 9.40 6.87 16.70; Cl146 9.31 8.18 18.31; H147 8.54 5.03 16.36", "the path's end": "Ge7 8.40 3.80 15.03; Ge8 10.94 3.88 15.37; Ge11 8.25 7.64 14.94; Ge12 11.04 7.68 14.82; Si19 7.79 1.86 13.80; Si23 7.76 5.68 13.71; Si145 9.69 7.58 16.81; Cl146 9.64 9.48 17.68; H147 7.70 3.88 16.40"}, "run_times": ["relaxations with the learned potential PET-MAD and D3(BJ) (147 atoms): 56 s on 8 vCPUs (AMD EPYC).", "r²SCAN+rVV10 relaxation in VASP, with the learned potential PET-MAD choosing the steps, 9 runs (147 to 149 atoms): 996 to 4,910 s each on 32 vCPUs (AMD EPYC, Intel Xeon).", "r²SCAN+rVV10 single point in VASP, after a rough start in RPBE, 10 runs (147 atoms): 1,639 to 9,626 s each on 32 vCPUs (AMD EPYC, Intel Xeon).", "search for the step's paths with the learned potential PET-MAD and D3(BJ) (147 atoms): 3,844 s on 16 vCPUs (AMD EPYC).", "r²SCAN+rVV10 search for saddles and their ends in VASP, with the learned potential PET-MAD choosing the steps (147 atoms): 7,923 s on 32 vCPUs (AMD EPYC).", "rev-vdW-DF2 single point in VASP, after a rough start in RPBE, 3 runs (147 atoms): 749 to 1,642 s each on 16 vCPUs (AMD EPYC).", "RPBE single point in VASP, after a rough start in RPBE, 3 runs (147 atoms): 277 to 1,260 s each on 16 vCPUs (AMD EPYC).", "HSE06-D3(BJ) single point in VASP, after a rough start in RPBE, 3 runs (147 atoms): 2,299 to 12,193 s each on 32 vCPUs (AMD EPYC, Intel Xeon).", "r²SCAN+rVV10 force constants by finite differences in VASP, 3 runs (147 atoms): 17,067 to 21,605 s each on 32 vCPUs (AMD EPYC, Intel Xeon).", "search for the lowest product with the learned potential PET-MAD and D3(BJ) (147 atoms): 440 s on 16 vCPUs (AMD EPYC)."]}